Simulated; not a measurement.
{"formula": "Y2ScIn", "space_group": "P4/mmm", "property": "Bader charges", "method": {"name": "r²SCAN, with Bader's analysis of the density", "program": "our DFT code", "known_error": "In our tests on over 100 crystals, our DFT code's and VASP's mean charges of an element differed by 0.01 e in the median, and by about 0.3 e at most, in perchlorates, where our DFT code's match a calculation with all the electrons."}, "notes": ["A Bader charge is not an oxidation state: in a salt it's usually smaller, and in an alloy it also counts how the atoms share the space.", "Our own script averages the atoms' charges, and gives any maximum of the density on a bond between two like atoms of a non-metal or metalloid to those atoms.", "Electrons between the atoms, as in an electride, count as an atom's unless the density has a maximum there.", "The remaining notes are on the crystal's structure and ground state.", "r²SCAN can give a metal moments that are too large, or that the real one lacks, and can choose the wrong order."], "caution": "The crystal's structure or ground state is in some doubt; see the notes after the results.", "structure": {"cell": {"a": 4.811, "c": 4.688}, "sites": [["Y", "2e", 0, 0.5, 0.5], ["Sc", "1a", 0, 0, 0], ["In", "1c", 0.5, 0.5, 0]], "relaxed_in": "r²SCAN", "starting_structure": "a calculated one from the Alexandria database"}, "values": {"mean_charges_e": {"Y": 0.94, "Sc": 0.46, "In": -2.33}, "mean_basin_volumes_Å3": {"Y": 21.9, "Sc": 21.6, "In": 43.1}}, "ground_state": {"method": "r²SCAN", "program": "our DFT code", "energy_above_hull_meV_per_atom": 42, "magnetic_order": "ferromagnetic", "kind_of_order_is_decided_in_this_method": false}, "notes_on_the_results": {"notes": ["The remaining notes are on the crystal's structure and ground state.", "The magnetic order is undecided, since the lowest states are too close to rank with confidence."]}, "run_times": {"this_property": ["Our DFT code, r²SCAN single point with Bader charges (4 atoms, 1,936 k-points, spin-polarised): 62 s on 4 vCPUs (AMD EPYC)."]}}